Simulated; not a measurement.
{"formula": "KAsSeO6", "space_group": "P312", "property": "spin–orbit splittings at the band edges", "method": {"name": "r²SCAN with spin–orbit coupling", "program": "dft", "known_error": "In our tests on 11 semiconductors with no atom heavier than tellurium, r²SCAN's split-off energies were typically 5% under the measured ones (in Carrier and Wei, arXiv:cond-mat/0403409), while its gaps are usually too narrow, and its spin splittings have had only one test against measurement (Sakano et al., arXiv:1205.3005)."}, "notes": ["The bands, and so the gap, were made self-consistent with spin–orbit coupling, with no atom moved.", "Coordinates of k are in the reciprocal axes of the conventional cell.", "The remaining notes are on the crystal's structure and ground state.", "The gap in r²SCAN is typically 20 to 30% too narrow, by our tests."], "structure": {"cell": {"a": 4.815, "c": 6.081}, "sites": [["K", "1a", 0, 0, 0], ["As", "1d", "1/3", "2/3", 0.5], ["Se", "1f", "2/3", "1/3", 0.5], ["O", "6l", 0.3829, 0.005, 0.3304]], "relaxed_in": "r²SCAN", "starting_structure": "a calculated one from the Alexandria database"}, "values": {"r²SCAN_gap_without_the_coupling_eV": 3.59, "r²SCAN_gap_with_the_coupling_eV": 3.59, "valence_top_at": "near k = (0.56, −0.12, 0.31)", "conduction_bottom_at": "Γ", "valence_spin_splitting_meV": 2, "conduction_spin_splitting_meV": 0, "conduction_spin_splitting_coefficient_α_eV_Å": "under 0.05"}, "ground_state": {"method": "r²SCAN", "program": "dft", "energy_above_hull_meV_per_atom": 29, "magnetic_order": "none"}, "notes_on_the_results": {"notes": ["Without the coupling, neither edge is a threefold level that lies clear of the other bands, so no split-off energy is given.", "Spins at the valence edge: the band's two branches lie 1.6 meV apart. The edge is a valley away from the k-points at which time reversal makes them meet, so it has no linear coefficient.", "Spins at the conduction edge: the band's two branches lie within 1 meV of each other. Near Γ they have no splitting that is linear in k, or one with a coefficient under 0.05 eV Å."]}, "run_times": {"this_property": ["r²SCAN+SOC single point with band energies (9 atoms, 81 k-points, with a search for the band edges over many further k-points): 15 s on 16 vCPUs (Intel Xeon)."]}}